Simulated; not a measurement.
{"formula": "Fe5Al8", "space_group": "I-43m", "property": "Raman spectrum", "method": {"name": "harmonic modes at Γ, from force constants by displacements in r²SCAN", "program": "The DFT code, with our own scripts for the modes and their symmetries", "known_error": "In our tests on 8 metals, half of 23 measured Raman lines were met within 2.1%, but three were 13 to 15% off."}, "notes": ["The lines' areas aren't calculated.", "Scattering by magnons is left out.", "The k-points can move a metal's low modes far: in our tests a denser mesh raised one by half in one metal, and made a large imaginary one real in another.", "The remaining notes are on the crystal's structure and ground state.", "r²SCAN puts the magnetic metals Cr, Fe and Co too low in energy beside many of their compounds, so one that has been made can seem unstable, most of all where that element is among its competing phases.", "r²SCAN can give a metal moments that are too large, or that the real one lacks, and can choose the wrong order."], "caution": "Some of these results are doubtful; see the notes after them.", "structure": {"cell": {"a": 8.81}, "sites": [["Fe", "8c", 0.1688, 0.1688, 0.1688], ["Fe", "12e", 0.3593, 0, 0], ["Al", "8c", 0.3944, 0.3944, 0.3944], ["Al", "24g", 0.1893, 0.1893, 0.4621]], "relaxed_in": "r²SCAN", "starting_structure": "a calculated one from the Materials Project"}, "values": {"lines_allowed_by_symmetry": 22, "strongest_line_cm-1": null, "strongest_line_percent_of_area": null, "strongest_line_efficiency_1e-9_per_cm_per_sr": null, "total_efficiency_1e-9_per_cm_per_sr": null, "lines": [{"frequency_cm-1": 66, "symmetry": "T2", "kinetic_energy_and_motion": "Al 95%"}, {"frequency_cm-1": 159, "symmetry": "A1", "kinetic_energy_and_motion": "Al 86%"}, {"frequency_cm-1": 168, "symmetry": "T2", "kinetic_energy_and_motion": "Fe 90%"}, {"frequency_cm-1": 176, "symmetry": "E", "kinetic_energy_and_motion": "Fe 57%, Al 43%"}, {"frequency_cm-1": 176, "symmetry": "T2", "kinetic_energy_and_motion": "Fe 92%"}, {"frequency_cm-1": 193, "symmetry": "T2", "kinetic_energy_and_motion": "Fe 77%, Al 23%"}, {"frequency_cm-1": 193, "symmetry": "E", "kinetic_energy_and_motion": "Fe 78%, Al 22%"}, {"frequency_cm-1": 206, "symmetry": "T2", "kinetic_energy_and_motion": "Fe 87%"}, {"frequency_cm-1": 224, "symmetry": "A1", "kinetic_energy_and_motion": "Fe 85%, Al 15%"}, {"frequency_cm-1": 238, "symmetry": "T2", "kinetic_energy_and_motion": "Al 60%, Fe 40%"}, {"frequency_cm-1": 255, "symmetry": "E", "kinetic_energy_and_motion": "Fe 52%, Al 48%"}, {"frequency_cm-1": 259, "symmetry": "T2", "kinetic_energy_and_motion": "Al 72%, Fe 28%"}, {"frequency_cm-1": 268, "symmetry": "A1", "kinetic_energy_and_motion": "Fe 80%, Al 20%"}, {"frequency_cm-1": 288, "symmetry": "A1", "kinetic_energy_and_motion": "Al 78%, Fe 22%"}, {"frequency_cm-1": 337, "symmetry": "T2", "kinetic_energy_and_motion": "Al 93%"}, {"frequency_cm-1": 348, "symmetry": "E", "kinetic_energy_and_motion": "Al 96%"}, {"frequency_cm-1": 378, "symmetry": "T2", "kinetic_energy_and_motion": "Al 96%"}, {"frequency_cm-1": 380, "symmetry": "E", "kinetic_energy_and_motion": "Al 98%"}, {"frequency_cm-1": 389, "symmetry": "T2", "kinetic_energy_and_motion": "Al 94%"}, {"frequency_cm-1": 403, "symmetry": "T2", "kinetic_energy_and_motion": "Al 93%"}, {"frequency_cm-1": 403, "symmetry": "E", "kinetic_energy_and_motion": "Al 93%"}, {"frequency_cm-1": 427, "symmetry": "A1", "kinetic_energy_and_motion": "Al 100%"}], "optical_modes_by_where_symmetry_allows_them": {"Raman": "5A1 + 6E", "Raman and infrared": "11T2", "neither Raman nor infrared": "A2 + 8T1"}}, "ground_state": {"method": "r²SCAN", "program": "dft", "energy_above_hull_meV_per_atom": 44, "magnetic_order": "antiferromagnetic"}, "notes_on_the_results": {"notes": ["In r²SCAN the crystal has no gap, so any laser would be in resonance.", "A separate calculation of its harmonic spectrum, by frozen waves, found no imaginary mode at its own wavevectors."]}, "run_times": {"this_property": ["r²SCAN finite-difference Γ-point phonons with their ground state (52 atoms, 128 k-points, spin-polarised): 2.9 h on 16 vCPUs (AMD EPYC)."]}}